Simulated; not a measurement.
{"material": "amorphous Y₀.₆Dy₀.₄O₁.₂₉N₀.₁₄ on GaN", "family": "amorphous insulators on GaN and silicon carbide", "design": {"channel": "GaN", "host": "Y", "guest": "Dy", "share": 0.4, "nitrogen": 0.1}, "what": "one periodic stack of amorphous Y₀.₆Dy₀.₄O₁.₂₉N₀.₁₄ and GaN(0001), with two interfaces", "formula": "Dy17Ga120Y26H18N127O63", "method": "Quenched from the melt with the learned potential PET-MAD, and partly relaxed in r²SCAN (our DFT code) with the channel's inner planes held. The barriers use this stack's line-up, HSE06 edges for the channel, and dielectric-dependent PBE0 edges for the vibrating glass. The channel is two mirrored halves, whose backs are capped with hydrogen and face each other across a gap.", "check_against_measurements": {"summary": "Barriers for holes were compared with 18 photoemission values from three groups, mostly of simple oxides on GaN. A change of insulator within one group's values was 0.63 eV off, against 1.03 eV for predicting no change, but among the metal oxides alone it was hardly better than predicting no change. Barriers for electrons failed the same check (1.6 eV off, no better than no change), and oxynitrides, the interface's own dipole and the other properties are unchecked.", "properties": {"barrier for holes": {"bar": "missed, with an error in a change of 0.63 eV, where 0.5 was allowed and predicting no change gives 1.03", "least_change_taken_as_resolved": "0.65 eV"}}, "failed": {"barrier for electrons": "an error in a change of 1.63 eV, against a bar of 0.50 and 1.60 for predicting no change"}}, "known_limit": "Against 12 measured cases on GaN and SiC, ten of this method's conduction edges were within about 0.8 eV, as often high as low. MgO's was about 3 eV too low, and that of an oxide of Al and Ti 1.5 eV too high. So a change in the barrier for electrons between insulators was no better than predicting none. Where our DFT code holds a lanthanide's 4f shell in the core, it uses pslibrary's PAW files with an added f projector. That projector was set by agreement with VASP, so a repeat in VASP isn't wholly independent.", "caveats": ["The learned potential treated Dy as Y. DFT has Dy with its 4f shell in the core, so the edges leave out any 4f levels.", "By our own rule, a cell is partly crystallised if its cations' strongest Bragg peak is over half a perfect crystal's. Glassy ones have 0.15 to 0.4 of it, and some lie between.", "The hybrid's gaps of these glasses can miss those of real films by about 2 eV either way. Silica's is 9.9 eV against a measured 8.9 (Afanas'ev and Stesmans, 2000), and MgO's barriers on GaN are 2.3 eV for holes and 0.1 for electrons, against a measured 1.2 and 2.8 (Supardan and colleagues, 2019)."], "quench_ps": 13.8, "partly_crystallised": false, "strongest_bragg_peak_of_the_cations": 0.368, "barriers_ev": {"electrons": 1.224, "holes": -0.293}, "r2scan_gap_at_one_k_point_ev": 1.645, "largest_force_left_ev_angstrom": 0.063, "structure_from_learned_potential": {"lattice_angstrom": [[9.567, 5.524, 0.0], [-9.567, 5.524, 0.0], [0.0, 0.0, 48.121]], "sites_fractional": [["Ga", 0.9931, 0.499, 0.5871], ["Ga", 0.1773, 0.8562, 0.5843], ["Ga", 0.9992, 0.0075, 0.5854], ["Ga", 0.1786, 0.3333, 0.5848], ["Ga", 0.3294, 0.6683, 0.5845], ["Ga", 0.3215, 0.1427, 0.5816], ["Ga", 0.496, 0.4953, 0.5814], ["Ga", 0.6649, 0.8301, 0.5757], ["Ga", 0.5081, 0.0002, 0.5853], ["Ga", 0.6539, 0.3297, 0.5877], ["Ga", 0.8445, 0.6755, 0.5829], ["Ga", 0.837, 0.1719, 0.5762], ["N", 0.1611, 0.6721, 0.5728], ["N", 0.3491, 0.9969, 0.5669], ["N", 0.1646, 0.1645, 0.5693], ["N", 0.3325, 0.5045, 0.5696], ["N", 0.4991, 0.8315, 0.5697], ["N", 0.4888, 0.3237, 0.5697], ["N", 0.6698, 0.6655, 0.5694], ["N", 0.8308, 0.0005, 0.5689], ["N", 0.6692, 0.1711, 0.5708], ["N", 0.8259, 0.4973, 0.5714], ["N", 0.0044, 0.844, 0.5696], ["N", 0.0086, 0.3369, 0.5713], ["Ga", 0.1651, 0.6678, 0.5308], ["Ga", 0.3348, 0.9994, 0.5279], ["Ga", 0.1666, 0.1667, 0.5292], ["Ga", 0.3329, 0.5006, 0.5293], ["Ga", 0.4973, 0.8333, 0.5286], ["Ga", 0.4987, 0.3312, 0.5295], ["Ga", 0.6673, 0.6645, 0.5282], ["Ga", 0.8352, 0.0002, 0.5275], ["Ga", 0.6641, 0.1674, 0.5292], ["Ga", 0.8318, 0.4985, 0.5305], ["Ga", 0.0012, 0.835, 0.5294], ["Ga", 0.004, 0.3368, 0.5292], ["N", 0.0, 0.5, 0.5158], ["N", 0.1667, 0.8333, 0.5158], ["N", 0.0, 0.0, 0.5158], ["N", 0.1667, 0.3333, 0.5158], ["N", 0.3333, 0.6667, 0.5158], ["N", 0.3333, 0.1667, 0.5158], ["N", 0.5, 0.5, 0.5158], ["N", 0.6667, 0.8333, 0.5158], ["N", 0.5, 0.0, 0.5158], ["N", 0.6667, 0.3333, 0.5158], ["N", 0.8333, 0.6667, 0.5158], ["N", 0.8333, 0.1667, 0.5158], ["Ga", 0.0, 0.5, 0.4751], ["Ga", 0.1667, 0.8333, 0.4751], ["Ga", 0.0, 0.0, 0.4751], ["Ga", 0.1667, 0.3333, 0.4751], ["Ga", 0.3333, 0.6667, 0.4751], ["Ga", 0.3333, 0.1667, 0.4751], ["Ga", 0.5, 0.5, 0.4751], ["Ga", 0.6667, 0.8333, 0.4751], ["Ga", 0.5, 0.0, 0.4751], ["Ga", 0.6667, 0.3333, 0.4751], ["Ga", 0.8333, 0.6667, 0.4751], ["Ga", 0.8333, 0.1667, 0.4751], ["N", 0.1667, 0.6667, 0.4618], ["N", 0.3333, 1.0, 0.4618], ["N", 0.1667, 0.1667, 0.4618], ["N", 0.3333, 0.5, 0.4618], ["N", 0.5, 0.8333, 0.4618], ["N", 0.5, 0.3333, 0.4618], ["N", 0.6667, 0.6667, 0.4618], ["N", 0.8333, 1.0, 0.4618], ["N", 0.6667, 0.1667, 0.4618], ["N", 0.8333, 0.5, 0.4618], ["N", 0.0, 0.8333, 0.4618], ["N", 1.0, 0.3333, 0.4618], ["Ga", 0.1667, 0.6667, 0.4211], ["Ga", 0.3333, 1.0, 0.4211], ["Ga", 0.1667, 0.1667, 0.4211], ["Ga", 0.3333, 0.5, 0.4211], ["Ga", 0.5, 0.8333, 0.4211], ["Ga", 0.5, 0.3333, 0.4211], ["Ga", 0.6667, 0.6667, 0.4211], ["Ga", 0.8333, 1.0, 0.4211], ["Ga", 0.6667, 0.1667, 0.4211], ["Ga", 0.8333, 0.5, 0.4211], ["Ga", 0.0, 0.8333, 0.4211], ["Ga", 1.0, 0.3333, 0.4211], ["N", 0.0, 0.5, 0.4078], ["N", 0.1667, 0.8333, 0.4078], ["N", 0.0, 0.0, 0.4078], ["N", 0.1667, 0.3333, 0.4078], ["N", 0.3333, 0.6667, 0.4078], ["N", 0.3333, 0.1667, 0.4078], ["N", 0.5, 0.5, 0.4078], ["N", 0.6667, 0.8333, 0.4078], ["N", 0.5, 0.0, 0.4078], ["N", 0.6667, 0.3333, 0.4078], ["N", 0.8333, 0.6667, 0.4078], ["N", 0.8333, 0.1667, 0.4078], ["Ga", 0.0, 0.5, 0.3672], ["Ga", 0.1667, 0.8333, 0.3672], ["Ga", 0.0, 0.0, 0.3672], ["Ga", 0.1667, 0.3333, 0.3672], ["Ga", 0.3333, 0.6667, 0.3672], ["Ga", 0.3333, 0.1667, 0.3672], ["Ga", 0.5, 0.5, 0.3672], ["Ga", 0.6667, 0.8333, 0.3672], ["Ga", 0.5, 0.0, 0.3672], ["Ga", 0.6667, 0.3333, 0.3672], ["Ga", 0.8333, 0.6667, 0.3672], ["Ga", 0.8333, 0.1667, 0.3672], ["N", 0.1667, 0.6667, 0.3539], ["N", 0.3333, 1.0, 0.3539], ["N", 0.1667, 0.1667, 0.3539], ["N", 0.3333, 0.5, 0.3539], ["N", 0.5, 0.8333, 0.3539], ["N", 0.5, 0.3333, 0.3539], ["N", 0.6667, 0.6667, 0.3539], ["N", 0.8333, 1.0, 0.3539], ["N", 0.6667, 0.1667, 0.3539], ["N", 0.8333, 0.5, 0.3539], ["N", 0.0, 0.8333, 0.3539], ["N", 1.0, 0.3333, 0.3539], ["H", 0.3333, 1.0, 0.3327], ["H", 0.1667, 0.1667, 0.3327], ["H", 0.3333, 0.5, 0.3327], ["H", 0.5, 0.8333, 0.3327], ["H", 0.6667, 0.6667, 0.3327], ["H", 0.6667, 0.1667, 0.3327], ["H", 0.8333, 0.5, 0.3327], ["H", 0.0, 0.8333, 0.3327], ["H", 1.0, 0.3333, 0.3327], ["Ga", 0.0028, 0.5044, 0.0062], ["Ga", 0.1763, 0.8374, 0.0002], ["Ga", 0.0003, 0.999, 0.999], ["Ga", 0.1813, 0.3629, 0.9988], ["Ga", 0.3242, 0.6438, 0.0016], ["Ga", 0.3284, 0.1807, 0.0011], ["Ga", 0.5138, 0.5057, 0.0004], ["Ga", 0.6585, 0.8329, 0.9953], ["Ga", 0.5033, 0.0091, 0.9988], ["Ga", 0.6636, 0.3309, 0.9998], ["Ga", 0.8406, 0.6715, 0.9986], ["Ga", 0.8441, 0.1731, 0.0012], ["N", 0.1692, 0.6695, 0.0149], ["N", 0.3368, 0.0114, 0.0124], ["N", 0.1578, 0.1759, 0.0125], ["N", 0.35, 0.4996, 0.0172], ["N", 0.49, 0.8308, 0.011], ["N", 0.5038, 0.3352, 0.0144], ["N", 0.6775, 0.6784, 0.0122], ["N", 0.8299, 0.9973, 0.0113], ["N", 0.6728, 0.1684, 0.013], ["N", 0.8319, 0.4995, 0.013], ["N", 0.0076, 0.8367, 0.0128], ["N", 0.0073, 0.3408, 0.0146], ["Ga", 0.1684, 0.6685, 0.0552], ["Ga", 0.3343, 0.002, 0.0535], ["Ga", 0.1649, 0.168, 0.0534], ["Ga", 0.3351, 0.4991, 0.0558], ["Ga", 0.4993, 0.8331, 0.0527], ["Ga", 0.5002, 0.334, 0.0543], ["Ga", 0.6678, 0.6689, 0.0531], ["Ga", 0.8321, 0.9981, 0.0529], ["Ga", 0.6671, 0.1668, 0.0538], ["Ga", 0.8315, 0.4999, 0.0544], ["Ga", 0.0009, 0.8338, 0.0535], ["Ga", 0.0016, 0.3331, 0.0551], ["N", 0.0, 0.5, 0.0673], ["N", 0.1667, 0.8333, 0.0673], ["N", 0.0, 0.0, 0.0673], ["N", 0.1667, 0.3333, 0.0673], ["N", 0.3333, 0.6667, 0.0673], ["N", 0.3333, 0.1667, 0.0673], ["N", 0.5, 0.5, 0.0673], ["N", 0.6667, 0.8333, 0.0673], ["N", 0.5, 0.0, 0.0673], ["N", 0.6667, 0.3333, 0.0673], ["N", 0.8333, 0.6667, 0.0673], ["N", 0.8333, 0.1667, 0.0673], ["Ga", 0.0, 0.5, 0.1079], ["Ga", 0.1667, 0.8333, 0.1079], ["Ga", 0.0, 0.0, 0.1079], ["Ga", 0.1667, 0.3333, 0.1079], ["Ga", 0.3333, 0.6667, 0.1079], ["Ga", 0.3333, 0.1667, 0.1079], ["Ga", 0.5, 0.5, 0.1079], ["Ga", 0.6667, 0.8333, 0.1079], ["Ga", 0.5, 0.0, 0.1079], ["Ga", 0.6667, 0.3333, 0.1079], ["Ga", 0.8333, 0.6667, 0.1079], ["Ga", 0.8333, 0.1667, 0.1079], ["N", 0.1667, 0.6667, 0.1212], ["N", 0.3333, 1.0, 0.1212], ["N", 0.1667, 0.1667, 0.1212], ["N", 0.3333, 0.5, 0.1212], ["N", 0.5, 0.8333, 0.1212], ["N", 0.5, 0.3333, 0.1212], ["N", 0.6667, 0.6667, 0.1212], ["N", 0.8333, 1.0, 0.1212], ["N", 0.6667, 0.1667, 0.1212], ["N", 0.8333, 0.5, 0.1212], ["N", 0.0, 0.8333, 0.1212], ["N", 1.0, 0.3333, 0.1212], ["Ga", 0.1667, 0.6667, 0.1619], ["Ga", 0.3333, 1.0, 0.1619], ["Ga", 0.1667, 0.1667, 0.1619], ["Ga", 0.3333, 0.5, 0.1619], ["Ga", 0.5, 0.8333, 0.1619], ["Ga", 0.5, 0.3333, 0.1619], ["Ga", 0.6667, 0.6667, 0.1619], ["Ga", 0.8333, 1.0, 0.1619], ["Ga", 0.6667, 0.1667, 0.1619], ["Ga", 0.8333, 0.5, 0.1619], ["Ga", 0.0, 0.8333, 0.1619], ["Ga", 1.0, 0.3333, 0.1619], ["N", 0.0, 0.5, 0.1752], ["N", 0.1667, 0.8333, 0.1752], ["N", 0.0, 0.0, 0.1752], ["N", 0.1667, 0.3333, 0.1752], ["N", 0.3333, 0.6667, 0.1752], ["N", 0.3333, 0.1667, 0.1752], ["N", 0.5, 0.5, 0.1752], ["N", 0.6667, 0.8333, 0.1752], ["N", 0.5, 0.0, 0.1752], ["N", 0.6667, 0.3333, 0.1752], ["N", 0.8333, 0.6667, 0.1752], ["N", 0.8333, 0.1667, 0.1752], ["Ga", 0.0, 0.5, 0.2159], ["Ga", 0.1667, 0.8333, 0.2159], ["Ga", 0.0, 0.0, 0.2159], ["Ga", 0.1667, 0.3333, 0.2159], ["Ga", 0.3333, 0.6667, 0.2159], ["Ga", 0.3333, 0.1667, 0.2159], ["Ga", 0.5, 0.5, 0.2159], ["Ga", 0.6667, 0.8333, 0.2159], ["Ga", 0.5, 0.0, 0.2159], ["Ga", 0.6667, 0.3333, 0.2159], ["Ga", 0.8333, 0.6667, 0.2159], ["Ga", 0.8333, 0.1667, 0.2159], ["N", 0.1667, 0.6667, 0.2292], ["N", 0.3333, 1.0, 0.2292], ["N", 0.1667, 0.1667, 0.2292], ["N", 0.3333, 0.5, 0.2292], ["N", 0.5, 0.8333, 0.2292], ["N", 0.5, 0.3333, 0.2292], ["N", 0.6667, 0.6667, 0.2292], ["N", 0.8333, 1.0, 0.2292], ["N", 0.6667, 0.1667, 0.2292], ["N", 0.8333, 0.5, 0.2292], ["N", 0.0, 0.8333, 0.2292], ["N", 1.0, 0.3333, 0.2292], ["H", 0.3333, 1.0, 0.2504], ["H", 0.1667, 0.1667, 0.2504], ["H", 0.3333, 0.5, 0.2504], ["H", 0.5, 0.8333, 0.2504], ["H", 0.6667, 0.6667, 0.2504], ["H", 0.6667, 0.1667, 0.2504], ["H", 0.8333, 0.5, 0.2504], ["H", 0.0, 0.8333, 0.2504], ["H", 1.0, 0.3333, 0.2504], ["O", 0.8598, 0.2393, 0.6691], ["N", 0.8883, 0.2787, 0.7587], ["O", 0.5361, 0.989, 0.6231], ["O", 0.3414, 0.6839, 0.6225], ["O", 0.0207, 0.7305, 0.8945], ["N", 0.5288, 0.4606, 0.7921], ["Y", 0.6448, 0.1655, 0.6521], ["Dy", 0.7011, 0.505, 0.9351], ["O", 0.8072, 0.9551, 0.7154], ["Y", 0.0417, 0.2215, 0.6518], ["O", 0.3984, 0.3698, 0.6773], ["N", 0.0354, 0.049, 0.8632], ["Dy", 0.043, 0.8257, 0.9368], ["O", 0.3863, 0.7068, 0.684], ["N", 0.2484, 0.5257, 0.9681], ["N", 0.9276, 0.506, 0.8032], ["O", 0.4022, 0.0782, 0.863], ["Dy", 0.7337, 0.2031, 0.9369], ["O", 0.4922, 0.3382, 0.9109], ["Y", 0.55, 0.5368, 0.8771], ["Y", 0.0338, 0.0573, 0.8151], ["O", 0.8437, 0.8035, 0.8223], ["O", 0.046, 0.537, 0.7143], ["Dy", 0.6347, 0.822, 0.9117], ["Y", 0.4428, 0.8471, 0.7756], ["Y", 0.1345, 0.92, 0.7632], ["O", 0.873, 0.6565, 0.9615], ["Y", 0.6153, 0.8051, 0.6934], ["O", 0.2166, 0.0015, 0.7231], ["O", 0.5027, 0.6259, 0.8425], ["Dy", 0.6086, 0.4731, 0.7063], ["O", 0.5073, 0.026, 0.9593], ["O", 0.507, 0.5068, 0.6189], ["Y", 0.6438, 0.8357, 0.8255], ["O", 0.484, 0.0488, 0.7584], ["O", 0.0007, 0.0338, 0.7676], ["N", 0.5978, 0.3031, 0.6253], ["O", 0.1192, 0.7524, 0.6584], ["O", 0.962, 0.0315, 0.622], ["Y", 0.2426, 0.2051, 0.7074], ["Y", 0.7777, 0.5924, 0.8049], ["Dy", 0.2131, 0.5022, 0.7077], ["O", 0.7264, 0.8842, 0.869], ["O", 0.6457, 0.3119, 0.9615], ["O", 0.6214, 0.8017, 0.7776], ["Y", 0.3535, 0.4357, 0.9385], ["O", 0.4287, 0.8477, 0.9075], ["Dy", 0.0001, 0.1394, 0.9368], ["O", 0.6149, 0.6633, 0.7272], ["O", 0.5974, 0.2261, 0.8114], ["O", 0.9954, 0.9732, 0.9602], ["O", 0.2202, 0.3251, 0.6222], ["O", 0.3212, 0.6018, 0.7899], ["Dy", 0.3396, 0.843, 0.6501], ["Y", 0.2512, 0.1632, 0.8814], ["O", 0.8917, 0.2155, 0.9638], ["Y", 0.2484, 0.8297, 0.8796], ["Dy", 0.8056, 0.847, 0.7526], ["O", 0.4614, 0.2599, 0.724], ["Dy", 0.3777, 0.5377, 0.6484], ["O", 0.1482, 0.1068, 0.667], ["Y", 0.0471, 0.9005, 0.6436], ["O", 0.4596, 0.6044, 0.9098], ["O", 0.2331, 0.813, 0.783], ["O", 0.7454, 0.6946, 0.9046], ["O", 0.2055, 0.8256, 0.9622], ["Dy", 0.5278, 0.2761, 0.7697], ["O", 0.9524, 0.4542, 0.6232], ["Y", 0.5937, 0.2782, 0.8544], ["O", 0.065, 0.2471, 0.7113], ["Y", 0.8199, 0.2617, 0.8058], ["O", 0.1273, 0.2847, 0.8073], ["O", 0.3099, 0.2192, 0.9642], ["O", 0.421, 0.0815, 0.668], ["Y", 0.4352, 0.0556, 0.7141], ["O", 0.1409, 0.6004, 0.8614], ["Dy", 0.9205, 0.5028, 0.7525], ["O", 0.5452, 0.5109, 0.9631], ["O", 0.484, 0.8999, 0.8174], ["O", 0.9131, 0.7295, 0.7645], ["O", 0.8089, 0.0773, 0.9128], ["O", 0.2333, 0.0003, 0.9126], ["Y", 0.3562, 0.0058, 0.819], ["O", 0.764, 0.4727, 0.6783], ["Y", 0.3642, 0.2146, 0.6423], ["Y", 0.3825, 0.7878, 0.9485], ["O", 0.2918, 0.4063, 0.7397], ["O", 0.1559, 0.4474, 0.666], ["O", 0.8705, 0.7102, 0.6208], ["O", 0.8315, 0.0715, 0.8216], ["O", 0.6188, 0.6455, 0.6686], ["Y", 0.4102, 0.1464, 0.9386], ["O", 0.6079, 0.0246, 0.6955], ["O", 0.6083, 0.8296, 0.9581], ["O", 0.1727, 0.838, 0.8383], ["O", 0.2451, 0.0869, 0.7954], ["N", 0.2315, 0.0025, 0.6149], ["Y", 0.8955, 0.8107, 0.8675], ["O", 0.7064, 0.4409, 0.7473], ["O", 0.8039, 0.392, 0.9122], ["O", 0.7417, 0.5257, 0.855], ["O", 0.4099, 0.3376, 0.8544], ["Dy", 0.0815, 0.2641, 0.762], ["Y", 0.8659, 0.1108, 0.8669], ["Dy", 0.8329, 0.1631, 0.7134], ["O", 0.8055, 0.28, 0.8558], ["Dy", 0.1533, 0.6431, 0.8158], ["O", 0.1816, 0.2649, 0.9133], ["Y", 0.9856, 0.5164, 0.6657], ["Dy", 0.3538, 0.4356, 0.8203], ["Y", 0.9238, 0.5035, 0.8738], ["Y", 0.4706, 0.5714, 0.763], ["Dy", 0.6943, 0.5356, 0.6406]]}, "structure_after_r2scan": {"lattice_angstrom": [[9.567, 5.524, 0.0], [-9.567, 5.524, 0.0], [0.0, 0.0, 48.121]], "sites_fractional": [["Ga", 0.9911, 0.4969, 0.5869], ["Ga", 0.1758, 0.8542, 0.5842], ["Ga", 0.9985, 0.0057, 0.5854], ["Ga", 0.1772, 0.3315, 0.5851], ["Ga", 0.3286, 0.6663, 0.5848], ["Ga", 0.3199, 0.1414, 0.5817], ["Ga", 0.4948, 0.4943, 0.5814], ["Ga", 0.6642, 0.8292, 0.5764], ["Ga", 0.5061, 0.9979, 0.5854], ["Ga", 0.6511, 0.3265, 0.5878], ["Ga", 0.8428, 0.6736, 0.5829], ["Ga", 0.8364, 0.1707, 0.5769], ["N", 0.1604, 0.6705, 0.5728], ["N", 0.3478, 0.9957, 0.5669], ["N", 0.1635, 0.1634, 0.5692], ["N", 0.331, 0.5028, 0.5697], ["N", 0.498, 0.8299, 0.5698], ["N", 0.487, 0.3226, 0.5696], ["N", 0.669, 0.6648, 0.5693], ["N", 0.8301, 0.9994, 0.5689], ["N", 0.6678, 0.1685, 0.5709], ["N", 0.8245, 0.4958, 0.5712], ["N", 0.003, 0.842, 0.5696], ["N", 0.0077, 0.3356, 0.5712], ["Ga", 0.165, 0.6677, 0.531], ["Ga", 0.3349, 0.9993, 0.528], ["Ga", 0.1664, 0.1667, 0.5293], ["Ga", 0.3325, 0.5004, 0.5295], ["Ga", 0.4973, 0.8332, 0.5289], ["Ga", 0.4984, 0.3311, 0.5296], ["Ga", 0.6674, 0.6647, 0.5285], ["Ga", 0.8349, 0.0001, 0.5279], ["Ga", 0.6642, 0.1673, 0.5295], ["Ga", 0.8315, 0.4985, 0.5306], ["Ga", 0.001, 0.8348, 0.5295], ["Ga", 0.0039, 0.3365, 0.5295], ["N", 0.0, 0.5, 0.5158], ["N", 0.1667, 0.8333, 0.5158], ["N", 0.0, 0.0, 0.5158], ["N", 0.1667, 0.3333, 0.5158], ["N", 0.3333, 0.6667, 0.5158], ["N", 0.3333, 0.1667, 0.5158], ["N", 0.5, 0.5, 0.5158], ["N", 0.6667, 0.8333, 0.5158], ["N", 0.5, 0.0, 0.5158], ["N", 0.6667, 0.3333, 0.5158], ["N", 0.8333, 0.6667, 0.5158], ["N", 0.8333, 0.1667, 0.5158], ["Ga", 0.0, 0.5, 0.4751], ["Ga", 0.1667, 0.8333, 0.4751], ["Ga", 0.0, 0.0, 0.4751], ["Ga", 0.1667, 0.3333, 0.4751], ["Ga", 0.3333, 0.6667, 0.4751], ["Ga", 0.3333, 0.1667, 0.4751], ["Ga", 0.5, 0.5, 0.4751], ["Ga", 0.6667, 0.8333, 0.4751], ["Ga", 0.5, 0.0, 0.4751], ["Ga", 0.6667, 0.3333, 0.4751], ["Ga", 0.8333, 0.6667, 0.4751], ["Ga", 0.8333, 0.1667, 0.4751], ["N", 0.1667, 0.6667, 0.4618], ["N", 0.3333, 1.0, 0.4618], ["N", 0.1667, 0.1667, 0.4618], ["N", 0.3333, 0.5, 0.4618], ["N", 0.5, 0.8333, 0.4618], ["N", 0.5, 0.3333, 0.4618], ["N", 0.6667, 0.6667, 0.4618], ["N", 0.8333, 1.0, 0.4618], ["N", 0.6667, 0.1667, 0.4618], ["N", 0.8333, 0.5, 0.4618], ["N", 0.0, 0.8333, 0.4618], ["N", 1.0, 0.3333, 0.4618], ["Ga", 0.1667, 0.6667, 0.4211], ["Ga", 0.3333, 1.0, 0.4211], ["Ga", 0.1667, 0.1667, 0.4211], ["Ga", 0.3333, 0.5, 0.4211], ["Ga", 0.5, 0.8333, 0.4211], ["Ga", 0.5, 0.3333, 0.4211], ["Ga", 0.6667, 0.6667, 0.4211], ["Ga", 0.8333, 1.0, 0.4211], ["Ga", 0.6667, 0.1667, 0.4211], ["Ga", 0.8333, 0.5, 0.4211], ["Ga", 0.0, 0.8333, 0.4211], ["Ga", 1.0, 0.3333, 0.4211], ["N", 0.0, 0.5, 0.4078], ["N", 0.1667, 0.8333, 0.4078], ["N", 0.0, 0.0, 0.4078], ["N", 0.1667, 0.3333, 0.4078], ["N", 0.3333, 0.6667, 0.4078], ["N", 0.3333, 0.1667, 0.4078], ["N", 0.5, 0.5, 0.4078], ["N", 0.6667, 0.8333, 0.4078], ["N", 0.5, 0.0, 0.4078], ["N", 0.6667, 0.3333, 0.4078], ["N", 0.8333, 0.6667, 0.4078], ["N", 0.8333, 0.1667, 0.4078], ["Ga", 0.0, 0.5, 0.3672], ["Ga", 0.1667, 0.8333, 0.3672], ["Ga", 0.0, 0.0, 0.3672], ["Ga", 0.1667, 0.3333, 0.3672], ["Ga", 0.3333, 0.6667, 0.3672], ["Ga", 0.3333, 0.1667, 0.3672], ["Ga", 0.5, 0.5, 0.3672], ["Ga", 0.6667, 0.8333, 0.3672], ["Ga", 0.5, 0.0, 0.3672], ["Ga", 0.6667, 0.3333, 0.3672], ["Ga", 0.8333, 0.6667, 0.3672], ["Ga", 0.8333, 0.1667, 0.3672], ["N", 0.1667, 0.6667, 0.3539], ["N", 0.3333, 1.0, 0.3539], ["N", 0.1667, 0.1667, 0.3539], ["N", 0.3333, 0.5, 0.3539], ["N", 0.5, 0.8333, 0.3539], ["N", 0.5, 0.3333, 0.3539], ["N", 0.6667, 0.6667, 0.3539], ["N", 0.8333, 1.0, 0.3539], ["N", 0.6667, 0.1667, 0.3539], ["N", 0.8333, 0.5, 0.3539], ["N", 0.0, 0.8333, 0.3539], ["N", 1.0, 0.3333, 0.3539], ["H", 0.3333, 1.0, 0.3327], ["H", 0.1667, 0.1667, 0.3327], ["H", 0.3333, 0.5, 0.3327], ["H", 0.5, 0.8333, 0.3327], ["H", 0.6667, 0.6667, 0.3327], ["H", 0.6667, 0.1667, 0.3327], ["H", 0.8333, 0.5, 0.3327], ["H", 0.0, 0.8333, 0.3327], ["H", 1.0, 0.3333, 0.3327], ["Ga", 0.0027, 0.503, 0.005], ["Ga", 0.1753, 0.8356, 0.9999], ["Ga", 0.9993, 0.997, 0.9987], ["Ga", 0.1805, 0.3612, 0.9986], ["Ga", 0.3227, 0.6416, 0.0014], ["Ga", 0.3276, 0.1793, 0.0009], ["Ga", 0.5131, 0.504, 0.0001], ["Ga", 0.6571, 0.8312, 0.9953], ["Ga", 0.5025, 0.0077, 0.9986], ["Ga", 0.6629, 0.3293, 0.9996], ["Ga", 0.84, 0.6696, 0.9984], ["Ga", 0.8435, 0.172, 0.0011], ["N", 0.1685, 0.6681, 0.0147], ["N", 0.336, 0.0101, 0.0123], ["N", 0.1571, 0.1739, 0.0124], ["N", 0.3497, 0.4982, 0.017], ["N", 0.4891, 0.8295, 0.011], ["N", 0.5029, 0.3339, 0.0143], ["N", 0.6767, 0.6769, 0.012], ["N", 0.8294, 0.9961, 0.0113], ["N", 0.6722, 0.1669, 0.0129], ["N", 0.8318, 0.498, 0.0129], ["N", 0.0071, 0.8353, 0.0127], ["N", 0.0067, 0.3396, 0.0145], ["Ga", 0.1678, 0.6681, 0.0549], ["Ga", 0.3342, 0.0019, 0.0533], ["Ga", 0.1647, 0.168, 0.0532], ["Ga", 0.3352, 0.4991, 0.0556], ["Ga", 0.4989, 0.8329, 0.0526], ["Ga", 0.5001, 0.3339, 0.0541], ["Ga", 0.6678, 0.6687, 0.0528], ["Ga", 0.8321, 0.9979, 0.0527], ["Ga", 0.667, 0.1666, 0.0537], ["Ga", 0.8317, 0.4998, 0.0541], ["Ga", 0.0008, 0.8336, 0.0534], ["Ga", 0.0015, 0.3333, 0.0548], ["N", 0.0, 0.5, 0.0673], ["N", 0.1667, 0.8333, 0.0673], ["N", 0.0, 0.0, 0.0673], ["N", 0.1667, 0.3333, 0.0673], ["N", 0.3333, 0.6667, 0.0673], ["N", 0.3333, 0.1667, 0.0673], ["N", 0.5, 0.5, 0.0673], ["N", 0.6667, 0.8333, 0.0673], ["N", 0.5, 0.0, 0.0673], ["N", 0.6667, 0.3333, 0.0673], ["N", 0.8333, 0.6667, 0.0673], ["N", 0.8333, 0.1667, 0.0673], ["Ga", 0.0, 0.5, 0.1079], ["Ga", 0.1667, 0.8333, 0.1079], ["Ga", 0.0, 0.0, 0.1079], ["Ga", 0.1667, 0.3333, 0.1079], ["Ga", 0.3333, 0.6667, 0.1079], ["Ga", 0.3333, 0.1667, 0.1079], ["Ga", 0.5, 0.5, 0.1079], ["Ga", 0.6667, 0.8333, 0.1079], ["Ga", 0.5, 0.0, 0.1079], ["Ga", 0.6667, 0.3333, 0.1079], ["Ga", 0.8333, 0.6667, 0.1079], ["Ga", 0.8333, 0.1667, 0.1079], ["N", 0.1667, 0.6667, 0.1212], ["N", 0.3333, 1.0, 0.1212], ["N", 0.1667, 0.1667, 0.1212], ["N", 0.3333, 0.5, 0.1212], ["N", 0.5, 0.8333, 0.1212], ["N", 0.5, 0.3333, 0.1212], ["N", 0.6667, 0.6667, 0.1212], ["N", 0.8333, 1.0, 0.1212], ["N", 0.6667, 0.1667, 0.1212], ["N", 0.8333, 0.5, 0.1212], ["N", 0.0, 0.8333, 0.1212], ["N", 1.0, 0.3333, 0.1212], ["Ga", 0.1667, 0.6667, 0.1619], ["Ga", 0.3333, 1.0, 0.1619], ["Ga", 0.1667, 0.1667, 0.1619], ["Ga", 0.3333, 0.5, 0.1619], ["Ga", 0.5, 0.8333, 0.1619], ["Ga", 0.5, 0.3333, 0.1619], ["Ga", 0.6667, 0.6667, 0.1619], ["Ga", 0.8333, 1.0, 0.1619], ["Ga", 0.6667, 0.1667, 0.1619], ["Ga", 0.8333, 0.5, 0.1619], ["Ga", 0.0, 0.8333, 0.1619], ["Ga", 1.0, 0.3333, 0.1619], ["N", 0.0, 0.5, 0.1752], ["N", 0.1667, 0.8333, 0.1752], ["N", 0.0, 0.0, 0.1752], ["N", 0.1667, 0.3333, 0.1752], ["N", 0.3333, 0.6667, 0.1752], ["N", 0.3333, 0.1667, 0.1752], ["N", 0.5, 0.5, 0.1752], ["N", 0.6667, 0.8333, 0.1752], ["N", 0.5, 0.0, 0.1752], ["N", 0.6667, 0.3333, 0.1752], ["N", 0.8333, 0.6667, 0.1752], ["N", 0.8333, 0.1667, 0.1752], ["Ga", 0.0, 0.5, 0.2159], ["Ga", 0.1667, 0.8333, 0.2159], ["Ga", 0.0, 0.0, 0.2159], ["Ga", 0.1667, 0.3333, 0.2159], ["Ga", 0.3333, 0.6667, 0.2159], ["Ga", 0.3333, 0.1667, 0.2159], ["Ga", 0.5, 0.5, 0.2159], ["Ga", 0.6667, 0.8333, 0.2159], ["Ga", 0.5, 0.0, 0.2159], ["Ga", 0.6667, 0.3333, 0.2159], ["Ga", 0.8333, 0.6667, 0.2159], ["Ga", 0.8333, 0.1667, 0.2159], ["N", 0.1667, 0.6667, 0.2292], ["N", 0.3333, 1.0, 0.2292], ["N", 0.1667, 0.1667, 0.2292], ["N", 0.3333, 0.5, 0.2292], ["N", 0.5, 0.8333, 0.2292], ["N", 0.5, 0.3333, 0.2292], ["N", 0.6667, 0.6667, 0.2292], ["N", 0.8333, 1.0, 0.2292], ["N", 0.6667, 0.1667, 0.2292], ["N", 0.8333, 0.5, 0.2292], ["N", 0.0, 0.8333, 0.2292], ["N", 1.0, 0.3333, 0.2292], ["H", 0.3333, 1.0, 0.2504], ["H", 0.1667, 0.1667, 0.2504], ["H", 0.3333, 0.5, 0.2504], ["H", 0.5, 0.8333, 0.2504], ["H", 0.6667, 0.6667, 0.2504], ["H", 0.6667, 0.1667, 0.2504], ["H", 0.8333, 0.5, 0.2504], ["H", 0.0, 0.8333, 0.2504], ["H", 1.0, 0.3333, 0.2504], ["O", 0.8532, 0.2314, 0.6687], ["N", 0.8829, 0.2705, 0.7582], ["O", 0.5303, 0.9847, 0.6232], ["O", 0.3384, 0.6792, 0.6227], ["O", 0.0169, 0.7246, 0.8943], ["N", 0.5257, 0.4523, 0.791], ["Y", 0.6376, 0.1608, 0.6525], ["Dy", 0.6989, 0.5006, 0.9349], ["O", 0.7996, 0.9471, 0.7154], ["Y", 0.0369, 0.215, 0.6527], ["O", 0.3912, 0.3607, 0.6771], ["N", 0.0299, 0.0401, 0.8634], ["Dy", 0.041, 0.8224, 0.9363], ["O", 0.3784, 0.6973, 0.6842], ["N", 0.2444, 0.5211, 0.9682], ["N", 0.9239, 0.4985, 0.8029], ["O", 0.3975, 0.0715, 0.8623], ["Dy", 0.7287, 0.1961, 0.9367], ["O", 0.4878, 0.3345, 0.9113], ["Y", 0.5459, 0.5298, 0.8768], ["Y", 0.0283, 0.0485, 0.815], ["O", 0.8402, 0.7964, 0.8223], ["O", 0.0374, 0.5265, 0.7136], ["Dy", 0.6322, 0.8158, 0.9117], ["Y", 0.4364, 0.8358, 0.7752], ["Y", 0.1286, 0.9091, 0.7634], ["O", 0.8714, 0.6535, 0.9614], ["Y", 0.6084, 0.7965, 0.6937], ["O", 0.2099, 0.992, 0.7232], ["O", 0.5004, 0.617, 0.8418], ["Dy", 0.6015, 0.464, 0.7058], ["O", 0.5057, 0.024, 0.9593], ["O", 0.5052, 0.5105, 0.6186], ["Y", 0.6402, 0.8275, 0.825], ["O", 0.4692, 0.0373, 0.7589], ["O", 0.9941, 0.0239, 0.7672], ["N", 0.5902, 0.2978, 0.625], ["O", 0.1159, 0.7449, 0.6578], ["O", 0.9599, 0.0273, 0.622], ["Y", 0.2364, 0.1953, 0.7077], ["Y", 0.7752, 0.5851, 0.8053], ["Dy", 0.2035, 0.4908, 0.7075], ["O", 0.7213, 0.8757, 0.869], ["O", 0.6446, 0.3091, 0.9615], ["O", 0.6159, 0.792, 0.7771], ["Y", 0.3503, 0.4313, 0.9379], ["O", 0.4267, 0.8447, 0.9075], ["Dy", 0.9969, 0.136, 0.9365], ["O", 0.6102, 0.6548, 0.7268], ["O", 0.5956, 0.2184, 0.8108], ["O", 0.994, 0.9709, 0.9599], ["O", 0.2165, 0.321, 0.6224], ["O", 0.3183, 0.5934, 0.7897], ["Dy", 0.3376, 0.8346, 0.6514], ["Y", 0.2467, 0.1569, 0.8811], ["O", 0.8889, 0.2122, 0.9636], ["Y", 0.243, 0.8206, 0.879], ["Dy", 0.7994, 0.8367, 0.7523], ["O", 0.4555, 0.2509, 0.7237], ["Dy", 0.3721, 0.5308, 0.6488], ["O", 0.1432, 0.0977, 0.6671], ["Y", 0.0452, 0.8945, 0.6436], ["O", 0.4565, 0.5997, 0.9094], ["O", 0.2255, 0.7983, 0.7821], ["O", 0.7411, 0.6887, 0.905], ["O", 0.203, 0.8221, 0.962], ["Dy", 0.5308, 0.2709, 0.7688], ["O", 0.9457, 0.4488, 0.6226], ["Y", 0.5903, 0.2708, 0.8536], ["O", 0.0581, 0.2394, 0.7096], ["Y", 0.8183, 0.255, 0.8057], ["O", 0.1235, 0.2765, 0.8065], ["O", 0.3077, 0.2159, 0.964], ["O", 0.4133, 0.0723, 0.6681], ["Y", 0.4276, 0.0461, 0.7146], ["O", 0.1355, 0.5916, 0.8616], ["Dy", 0.9166, 0.4962, 0.7525], ["O", 0.5423, 0.508, 0.9628], ["O", 0.4813, 0.8919, 0.8166], ["O", 0.9073, 0.7196, 0.7643], ["O", 0.806, 0.0711, 0.9128], ["O", 0.2299, 0.9963, 0.9125], ["Y", 0.3546, 0.9983, 0.8182], ["O", 0.7556, 0.4628, 0.6776], ["Y", 0.3568, 0.205, 0.6428], ["Y", 0.3815, 0.7866, 0.9483], ["O", 0.2832, 0.3948, 0.7393], ["O", 0.1486, 0.4411, 0.6655], ["O", 0.8657, 0.7059, 0.6208], ["O", 0.8265, 0.0629, 0.8216], ["O", 0.6096, 0.6356, 0.6689], ["Y", 0.407, 0.1426, 0.9383], ["O", 0.6004, 0.0154, 0.6952], ["O", 0.6058, 0.8261, 0.9582], ["O", 0.1745, 0.8265, 0.8374], ["O", 0.2338, 0.0723, 0.796], ["N", 0.2266, 0.999, 0.6144], ["Y", 0.8887, 0.8025, 0.8675], ["O", 0.7036, 0.4309, 0.7453], ["O", 0.7981, 0.3849, 0.9124], ["O", 0.738, 0.5192, 0.8551], ["O", 0.4064, 0.3306, 0.8542], ["Dy", 0.0743, 0.2534, 0.7618], ["Y", 0.8606, 0.1022, 0.8666], ["Dy", 0.8274, 0.1559, 0.7131], ["O", 0.8004, 0.2727, 0.8559], ["Dy", 0.1503, 0.6329, 0.8155], ["O", 0.1785, 0.2616, 0.9129], ["Y", 0.9783, 0.5084, 0.6656], ["Dy", 0.3515, 0.426, 0.8196], ["Y", 0.9191, 0.4952, 0.874], ["Y", 0.4641, 0.561, 0.7623], ["Dy", 0.6881, 0.5314, 0.6405]]}, "definitions": "The barrier for holes is the channel's valence edge less the insulator's, and that for electrons is the insulator's conduction edge less the channel's. By our own rule, the glass's valence edge passes over one filled level for every 20 anions, which in oxides usually puts it 0.2 to 0.7 eV under the highest, and with nitrogen can put it further. Its conduction edge passes over up to as many empty levels that are spread over fewer than ten atoms.", "run_times": ["r²SCAN and HSE06 on the channel's crystal in our DFT code (4 atoms): 11 s on 16 vCPUs (Intel Xeon).", "melt, quench and vibrations of the glass with PET-MAD, 6 runs (97 atoms): 1,072 to 1,913 s each on 4 vCPUs (AMD EPYC, Intel Xeon).", "r²SCAN relaxation of the glass in our DFT code, 6 runs (97 atoms): 138 to 640 s each on 16 vCPUs (AMD EPYC, Intel Xeon).", "levels of the glass in our DFT code, once with HSE06 and twice with dielectric-dependent PBE0, 6 runs (97 atoms): 222 to 451 s each on 16 vCPUs (AMD EPYC, Intel Xeon).", "melt and quench of the insulator on the channel with PET-MAD, 10 runs (281 atoms): 1,366 to 1,872 s each on 16 vCPUs (AMD EPYC, Intel Xeon).", "r²SCAN relaxation of the stack in our DFT code, 10 runs (371 atoms): 379 to 1,293 s each on 16 vCPUs (AMD EPYC, Intel Xeon)."]}